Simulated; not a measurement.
{"formula": "Ba2ZnBiP", "space_group": "P2_1/m", "property": "infrared spectrum", "method": {"name": "r²SCAN+rVV10, from the harmonic vibrations at Γ and the Born charges, with the response to a field in r²SCAN", "program": "dft", "known_error": "In our tests of r²SCAN on 200 measured infrared and Raman lines of 41 crystals, half of the frequencies were within 1.6% and nine in ten within 7%, soft ones worst, but no intensity was compared with a measurement."}, "notes": ["By symmetry, the optical modes are 10Ag + 5Bg, seen in Raman spectra alone; and 4Au + 8Bu, seen in infrared spectra alone.", "Only a few kinds of bond are examined in naming a mode's motion, so it may also stretch others.", "The lines are at their harmonic, transverse frequencies. Stability away from Γ wasn't calculated. Intensities are areas, averaged over directions and for a mole of the formula as it's written. A relative one has the largest as 100, and is null where symmetry forbids the line. Brackets give the direction of the field that is absorbed. Only the main shares of the kinetic energy are given.", "The values leave out spin–orbit coupling.", "The remaining notes are on the crystal's structure and ground state.", "Without spin–orbit coupling, the gap in r²SCAN+rVV10 of a compound of Pb, Bi or Po can be far wider than the real one, as it is in PbTe and Bi₂Te₃.", "With spin–orbit coupling a gap in r²SCAN+rVV10 is usually too narrow, so it needn't be nearer the real one than the gap without."], "values": {"infrared_active_lines": 12, "strongest_line_cm-1": 340, "its_intensity_km_per_mol": 635, "total_intensity_km_per_mol": 1925, "highest_polar_longitudinal_frequency_cm-1": 368, "lines": [{"frequency_cm-1": 39, "symmetry": "Ag", "relative_intensity": null, "raman_active": true, "kinetic_energy": "Bi 69%, Ba 25%"}, {"frequency_cm-1": 44, "symmetry": "Ag", "relative_intensity": null, "raman_active": true, "kinetic_energy": "Ba 43%, Bi 39%"}, {"frequency_cm-1": 50, "symmetry": "Bg", "relative_intensity": null, "raman_active": true, "kinetic_energy": "Bi 69%, Zn 25%"}, {"frequency_cm-1": 52, "symmetry": "Bu (⊥ b)", "relative_intensity": 7, "raman_active": false, "kinetic_energy": "Ba 79%, Bi 18%"}, {"frequency_cm-1": 57, "symmetry": "Bg", "relative_intensity": null, "raman_active": true, "kinetic_energy": "Ba 85%"}, {"frequency_cm-1": 61, "symmetry": "Ag", "relative_intensity": null, "raman_active": true, "kinetic_energy": "Ba 48%, Bi 41%"}, {"frequency_cm-1": 65, "symmetry": "Au (∥ b)", "relative_intensity": 4, "raman_active": false, "kinetic_energy": "Ba 51%, Bi 36%"}, {"frequency_cm-1": 68, "symmetry": "Bu (⊥ b)", "relative_intensity": 8, "raman_active": false, "kinetic_energy": "Bi 55%, Ba 39%"}, {"frequency_cm-1": 74, "symmetry": "Bu (⊥ b)", "relative_intensity": 11, "raman_active": false, "kinetic_energy": "Ba 57%, Bi 43%"}, {"frequency_cm-1": 76, "symmetry": "Au (∥ b)", "relative_intensity": 0, "raman_active": false, "kinetic_energy": "Ba 94%"}, {"frequency_cm-1": 77, "symmetry": "Ag", "relative_intensity": null, "raman_active": true, "kinetic_energy": "Ba 68%, Bi 29%"}, {"frequency_cm-1": 78, "symmetry": "Bg", "relative_intensity": null, "raman_active": true, "kinetic_energy": "Ba 100%"}, {"frequency_cm-1": 85, "symmetry": "Ag", "relative_intensity": null, "raman_active": true, "kinetic_energy": "Ba 96%"}, {"frequency_cm-1": 97, "symmetry": "Ag", "relative_intensity": null, "raman_active": true, "kinetic_energy": "Zn 54%, Ba 41%"}, {"frequency_cm-1": 99, "symmetry": "Bu (⊥ b)", "relative_intensity": 4, "raman_active": false, "kinetic_energy": "Zn 83%, Ba 17%"}, {"frequency_cm-1": 109, "symmetry": "Ag", "relative_intensity": null, "raman_active": true, "kinetic_energy": "Ba 59%, Zn 36%"}, {"frequency_cm-1": 117, "symmetry": "Bu (⊥ b)", "relative_intensity": 0, "raman_active": false, "kinetic_energy": "Ba 97%"}, {"frequency_cm-1": 133, "symmetry": "Au (∥ b)", "relative_intensity": 37, "raman_active": false, "kinetic_energy": "Zn 76%, Bi 24%", "motion": "stretches Zn–Bi"}, {"frequency_cm-1": 134, "symmetry": "Bg", "relative_intensity": null, "raman_active": true, "kinetic_energy": "Zn 75%, Bi 24%", "motion": "stretches Zn–Bi"}, {"frequency_cm-1": 151, "symmetry": "Ag", "relative_intensity": null, "raman_active": true, "kinetic_energy": "Zn 57%, P 21%", "motion": "shifts ZnP groups"}, {"frequency_cm-1": 157, "symmetry": "Bu (⊥ b)", "relative_intensity": 6, "raman_active": false, "kinetic_energy": "Zn 62%, P 18%", "motion": "shifts ZnP groups"}, {"frequency_cm-1": 197, "symmetry": "Au (∥ b)", "relative_intensity": 74, "raman_active": false, "kinetic_energy": "P 92%", "motion": "turns ZnP groups"}, {"frequency_cm-1": 198, "symmetry": "Ag", "relative_intensity": null, "raman_active": true, "kinetic_energy": "P 88%", "motion": "turns ZnP groups"}, {"frequency_cm-1": 198, "symmetry": "Bu (⊥ b)", "relative_intensity": 52, "raman_active": false, "kinetic_energy": "P 92%", "motion": "turns ZnP groups"}, {"frequency_cm-1": 199, "symmetry": "Bg", "relative_intensity": null, "raman_active": true, "kinetic_energy": "P 92%", "motion": "turns ZnP groups"}, {"frequency_cm-1": 340, "symmetry": "Bu (⊥ b)", "relative_intensity": 100, "raman_active": false, "kinetic_energy": "P 75%, Zn 25%", "motion": "stretches Zn–P"}, {"frequency_cm-1": 351, "symmetry": "Ag", "relative_intensity": null, "raman_active": true, "kinetic_energy": "P 77%, Zn 23%", "motion": "stretches Zn–P"}]}, "structure": {"cell": {"a": 7.794, "b": 4.65, "c": 9.96, "beta": 106.88}, "sites": [["Ba", "2e", 0.1984, 0.25, 0.3939], ["Ba", "2e", 0.2322, 0.25, 0.9691], ["Zn", "2e", 0.5236, 0.25, 0.7413], ["Bi", "2e", 0.6783, 0.25, 0.3029], ["P", "2e", 0.8261, 0.25, 0.8261]], "relaxed_in": "r²SCAN+rVV10", "starting_structure": "a calculated one from the Alexandria database"}, "ground_state": {"method": "r²SCAN+rVV10", "program": "dft", "energy_above_hull_meV_per_atom": 5, "magnetic_order": "none"}, "notes_on_the_results": {"notes": ["The Born charges, as means over directions and each element's atoms, are 2.63 for Ba, 1.45 for Zn, −3.04 for Bi and −3.67 for P. A line's dipole needn't follow from the mean Born charges, since their principal values run from −0.35 to 3.00 for Zn, from −4.37 to −2.17 for Bi and from −4.46 to −2.88 for P."]}, "run_times": {"this_property": ["r²SCAN+rVV10 finite-difference Γ-point phonons with their ground state (10 atoms, 120 k-points): 1.8 min on 16 vCPUs (AMD EPYC).", "r²SCAN DFPT permittivity and Born charges with their ground state (10 atoms, 120 k-points, further k-points of its own for the field's response): 2.6 min on 16 vCPUs (AMD EPYC).", "Together these used 71 vCPU-minutes."]}}